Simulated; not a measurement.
{"material": "A free film of monoclinic (P2₁/c) ZrO2 with (-111) faces, 6 layers of cations thick, at its crystal's own lattice, bare, doped with 1 × (2 Lu for Zr and 1 O vacancy) in the cell", "series": ["A free film of monoclinic (P2₁/c) ZrO2 with (-111) faces, 6 layers of cations thick, at its crystal's own lattice, bare, doped with 1 × (a dopant's neutral group) in the cell. What changes is the dopant.", "A free film of a compound in the phase monoclinic (P2₁/c) with (-111) faces, 6 layers of cations thick, at its crystal's own lattice, bare, doped with 1 × (2 Lu for the host's cation and 1 O vacancy) in the cell. What changes is the compound.", "A free film of ZrO2, 6 layers of cations thick, with 4 in each, at its crystal's own lattice, doped with 1 × (2 Lu for Zr and 1 O vacancy) in the cell. What changes is the phase and its face."], "method": "Plane-wave PAW DFT in VASP 6.6.1, with static nuclei and a 600 eV cutoff, on a neutral periodic film of Zr22Lu2O47 with 14 Å of vacuum and a dipole correction. It was cut from the crystal's r²SCAN+rVV10 structure (indexed on a cell of 5.130, 5.234 and 5.291 Å at 90.0°, 99.1° and 90.0°), with a face of 6.760 × 7.328 Å at 63.6°. The 4f shell of Lu is held in the core. Energies are on a 1×2 k-mesh that is shifted off Γ. Levels are on a 2×2 one with Γ, which can miss a band's edge, and so are HSE06's energies, as differences from r²SCAN+rVV10's. One-shot HSE06 is HSE06's energy and levels on r²SCAN+rVV10's orbitals, without self-consistency. There is no vibrational energy, substrate or electrode. The cell has 24 cation sites, 4 in each layer, so the dopants aren't dilute. At each depth the learned potential PET-MAD, with an electrostatic term of ours, searched their sites and surroundings, from the undoped film's r²SCAN+rVV10 structure. The dopants stay in the named layers of cations, or for an anion beside them, and anything that only balances their charge may lie about a layer further. The middle is only 2 layers under a face's, so it isn't the bulk. It is both central layers, which dopants may share, so the sign of the vacuum's step there can depend on which the search took. r²SCAN+rVV10 relaxed the lowest few, with every atom free and steps from PET-MAD, and the other functionals' values are single points on the lowest that keeps the phase, or failing that the lowest. For the solution energy the undoped film takes up 2 cations of bixbyite Lu2O3 and gives off 2 cations of monoclinic ZrO2. By our own mark, a doped film keeps its phase if the bonds of the half of its cations that lie furthest from the dopants are, as vectors, within 0.16 Å of the undoped film's on average.", "known_errors": ["r²SCAN+rVV10's segregation energies, against 4 estimated from annealed surfaces (Y in ZrO2 and Al2O3, Ca in MgO and Mg in Al2O3): 143% off on average (our mark is 50%), and 3 are too large in size; 4 of 4 have the right sign. This missed our marks. Their trends across dopants, and the solution energies, are unchecked.", "The crystals' ionisation energies in HSE06, one-shot or self-consistent, against 9 from photoemission on oxides and GaN: 7% off on average (our mark is 10%), and 3 are too large in size; the changes between them are 71% off (mark 50%), and 24 of 27 go the right way. This missed our marks.", "A search with twice the effort, from another seed, found a lower form, by over 0.05 eV a cell, in 3 of 35 of the dopants' depths that keep their phase. The largest gain was 1.05 eV a cell, or 70% of their mean solution energy.", "In PBEsol, Quantum ESPRESSO's energies for each area differ from VASP's by 1.1% on average, in 82 of our bare films.", "On average over the 319 of our bare ZrO2 films that had both, one-shot HSE06 differs from self-consistent HSE06 by 0.2% in the energy for each area, +0.05 eV (+0.6%) in the ionisation energy and +0.12 eV (+2.4%) in the gap.", "A dopant's own empty level may be further off. One-shot gaps are wider than self-consistent ones by 10% in TiO2, 32% in CeO2, and within 5% of them in our other compounds that had both.", "A doped film often has several nearly tied forms, and which is lowest can change the vacuum's step by 1 eV, or as much as its whole size."], "doubts": ["Some of these results are doubtful; see the notes after them."], "thickness_at_the_crystal's_density_nm": 1.9, "segregation_energy_eV_per_Lu": {"about": "The film's energy with the dopants there, over that with them in its middle.", "in the top layer": {"r²SCAN+rVV10": -0.799, "r²SCAN": -0.741, "PBEsol": -0.718, "LDA": -0.785, "one-shot HSE06": -0.735, "methods_agree_on_the_sign": "yes"}, "in the second layer": {"r²SCAN+rVV10": -0.569, "r²SCAN": -0.501, "PBEsol": -0.509, "LDA": -0.626, "one-shot HSE06": -0.49, "methods_agree_on_the_sign": "yes"}}, "about_the_edges": "Against the vacuum beside each face. The film's own edges are its last filled and first empty levels, wherever in the film they lie.", "the_undoped_film's_own_edges_eV": {"r²SCAN+rVV10": {"top": {"ionisation_energy": 6.85, "electron_affinity": 2.96}, "bottom": {"ionisation_energy": 6.85, "electron_affinity": 2.95}, "gap": 3.89}, "one-shot HSE06": {"top": {"ionisation_energy": 7.6, "electron_affinity": 2.52}, "bottom": {"ionisation_energy": 7.59, "electron_affinity": 2.52}, "gap": 5.08}}, "about_the_sites": "Coordinations are Hoppe's effective ones, with their weighted bond lengths, and charges are Bader's. A vacancy's place is the undoped film's O site that is left over when the others are paired with the doped film's anions. Those often move so that two or more sites share the vacancy, and another of them, a few Å away, could then as well have been given.", "with_the_dopants": {"in the top layer": {"search": "PET-MAD relaxed 803 starts, of which 0 left the phase, and r²SCAN+rVV10 relaxed 3. Of PET-MAD's starts, 7 came from the forms that like dopants or hosts take. The others ended +0.18 and +0.20 eV from this one.", "r²SCAN+rVV10_change_in_the_bonds_far_from_them_A": 0.0, "that_change_in_each_layer_from_the_top_A": [0.41, 0.07, 0.02, 0.01, 0.0, 0.0], "solution_energy_eV_per_Lu": {"r²SCAN+rVV10": -0.062, "r²SCAN": -0.045, "PBEsol": -0.064, "LDA": -0.086, "one-shot HSE06": -0.091, "methods_agree_on_the_sign": "yes"}, "change_from_the_undoped_film_in_the_top's_vacuum_over_the_bottom's_eV": {"r²SCAN+rVV10": -0.78, "r²SCAN": -0.79, "PBEsol": -0.77, "LDA": -0.76}, "the_film's_own_edges_eV": {"r²SCAN+rVV10": {"top": {"ionisation_energy": 6.07, "electron_affinity": 2.16}, "bottom": {"ionisation_energy": 6.85, "electron_affinity": 2.94}, "gap": 3.91}, "one-shot HSE06": {"top": {"ionisation_energy": 6.81, "electron_affinity": 1.72}, "bottom": {"ionisation_energy": 7.59, "electron_affinity": 2.5}, "gap": 5.09}}, "r²SCAN+rVV10_sites": [{"what": "Lu", "depth_under_the_top_layer_A": -0.22, "coordination": 5.7, "bond_A": 2.244, "bader_charge_e": 2.14}, {"what": "Lu", "depth_under_the_top_layer_A": -0.32, "distances_to_those_before_A": [3.46], "coordination": 4.9, "bond_A": 2.164, "bader_charge_e": 2.12}, {"what": "O vacancy", "depth_under_the_top_layer_A": -1.25, "distances_to_those_before_A": [3.83, 2.2]}]}, "in the second layer": {"search": "PET-MAD relaxed 885 starts, of which 3 left the phase, and r²SCAN+rVV10 relaxed 7. Of PET-MAD's starts, 10 came from the forms that like dopants or hosts take. The others ended +0.07, +0.54, +0.77, +0.77, +0.80 and +0.85 eV from this one.", "r²SCAN+rVV10_change_in_the_bonds_far_from_them_A": 0.06, "that_change_in_each_layer_from_the_top_A": [0.82, 0.37, 0.17, 0.09, 0.05, 0.04], "solution_energy_eV_per_Lu": {"r²SCAN+rVV10": 0.169, "r²SCAN": 0.194, "PBEsol": 0.144, "LDA": 0.073, "one-shot HSE06": 0.155, "methods_agree_on_the_sign": "yes"}, "change_from_the_undoped_film_in_the_top's_vacuum_over_the_bottom's_eV": {"r²SCAN+rVV10": -0.71, "r²SCAN": -0.71, "PBEsol": -0.66, "LDA": -0.65}, "the_film's_own_edges_eV": {"r²SCAN+rVV10": {"top": {"ionisation_energy": 6.13, "electron_affinity": 2.23}, "bottom": {"ionisation_energy": 6.84, "electron_affinity": 2.94}, "gap": 3.9}, "one-shot HSE06": {"top": {"ionisation_energy": 6.88, "electron_affinity": 1.79}, "bottom": {"ionisation_energy": 7.59, "electron_affinity": 2.5}, "gap": 5.09}}, "r²SCAN+rVV10_sites": [{"what": "Lu", "depth_under_the_top_layer_A": 3.01, "coordination": 6.7, "bond_A": 2.227, "bader_charge_e": 2.12}, {"what": "Lu", "depth_under_the_top_layer_A": 2.81, "distances_to_those_before_A": [3.4], "coordination": 6.7, "bond_A": 2.233, "bader_charge_e": 2.12}, {"what": "O vacancy", "depth_under_the_top_layer_A": -0.5, "distances_to_those_before_A": [4.72, 4.73]}]}, "in the middle": {"search": "PET-MAD relaxed 923 starts, of which 11 left the phase, and r²SCAN+rVV10 relaxed 3. Of PET-MAD's starts, 9 came from the forms that like dopants or hosts take. The others ended +0.04 and +0.06 eV from this one.", "r²SCAN+rVV10_change_in_the_bonds_far_from_them_A": 0.07, "that_change_in_each_layer_from_the_top_A": [0.02, 0.03, 0.27, 0.29, 0.13, 0.1], "solution_energy_eV_per_Lu": {"r²SCAN+rVV10": 0.737, "r²SCAN": 0.695, "PBEsol": 0.653, "LDA": 0.699, "one-shot HSE06": 0.645, "methods_agree_on_the_sign": "yes"}, "change_from_the_undoped_film_in_the_top's_vacuum_over_the_bottom's_eV": {"r²SCAN+rVV10": 0.04, "r²SCAN": 0.04, "PBEsol": 0.02, "LDA": 0.02}, "the_film's_own_edges_eV": {"r²SCAN+rVV10": {"top": {"ionisation_energy": 6.85, "electron_affinity": 3.07}, "bottom": {"ionisation_energy": 6.8, "electron_affinity": 3.02}, "gap": 3.78}, "one-shot HSE06": {"top": {"ionisation_energy": 7.59, "electron_affinity": 2.61}, "bottom": {"ionisation_energy": 7.55, "electron_affinity": 2.56}, "gap": 4.99}}, "r²SCAN+rVV10_sites": [{"what": "Lu", "depth_under_the_top_layer_A": 9.39, "coordination": 6.8, "bond_A": 2.247, "bader_charge_e": 2.14}, {"what": "Lu", "depth_under_the_top_layer_A": 5.91, "distances_to_those_before_A": [4.03], "coordination": 5.9, "bond_A": 2.171, "bader_charge_e": 2.09}, {"what": "O vacancy", "depth_under_the_top_layer_A": 7.62, "distances_to_those_before_A": [3.7, 2.22]}]}}, "r²SCAN+rVV10_structure_with_the_dopants_in_the_top_layer": {"cell_A": [[6.76, 0.0, 0.0], [3.255, 6.566, 0.0], [0.0, 0.0, 31.9]], "fractional_positions": {"O": "0.8253 0.9854 0.7806; 0.3449 0.5136 0.7805; 0.0931 0.1665 0.7710; 0.8039 0.5605 0.7643; 0.4787 0.1795 0.7321; 0.0347 0.7074 0.7229; 0.4206 0.8163 0.7189; 0.7790 0.2525 0.6959; 0.1344 0.3658 0.6835; 0.6994 0.8882 0.6744; 0.3786 0.5348 0.6602; 0.1045 0.9112 0.6505; 0.7844 0.5589 0.6341; 0.3423 0.0829 0.6291; 0.7058 0.1993 0.6167; 0.0843 0.6095 0.5938; 0.4405 0.7332 0.5833; 0.0004 0.2556 0.5771; 0.6836 0.9032 0.5628; 0.4068 0.2786 0.5495; 0.0888 0.9261 0.5349; 0.6486 0.4488 0.5286; 0.0044 0.5728 0.5165; 0.3891 0.9759 0.4960; 0.7457 0.0996 0.4837; 0.3059 0.6224 0.4774; 0.9875 0.2703 0.4631; 0.7104 0.6447 0.4496; 0.3934 0.2928 0.4357; 0.9525 0.8155 0.4294; 0.3096 0.9403 0.4176; 0.6905 0.3449 0.3960; 0.0526 0.4646 0.3845; 0.6087 0.9912 0.3782; 0.2947 0.6357 0.3646; 0.0153 0.0137 0.3507; 0.7020 0.6610 0.3364; 0.2568 0.1848 0.3295; 0.6151 0.2970 0.3173; 0.0064 0.7081 0.2977; 0.3572 0.8391 0.2867; 0.9118 0.3631 0.2804; 0.5887 0.0074 0.2561; 0.3202 0.3695 0.2473; 0.0213 0.0370 0.2361; 0.5551 0.5485 0.2331; 0.9330 0.6809 0.2194", "Lu": "0.1769 0.8408 0.7639; 0.7092 0.3042 0.7610", "Zr": "0.1560 0.3939 0.7505; 0.7016 0.8498 0.7404; 0.5007 0.2266 0.6668; 0.0255 0.6705 0.6558; 0.4570 0.7758 0.6541; 0.9791 0.2224 0.6453; 0.8009 0.5925 0.5664; 0.3271 0.0403 0.5589; 0.7628 0.1410 0.5534; 0.2886 0.5897 0.5446; 0.1074 0.9597 0.4671; 0.6322 0.4061 0.4590; 0.0663 0.5088 0.4541; 0.5906 0.9554 0.4459; 0.4107 0.3265 0.3685; 0.9360 0.7755 0.3601; 0.3758 0.8706 0.3540; 0.8939 0.3269 0.3466; 0.2346 0.1425 0.2643; 0.7243 0.6927 0.2642; 0.6754 0.2504 0.2555; 0.1885 0.6939 0.2471"}}, "notes_on_the_results": {"doubts": ["With the dopants in the second layer, the O vacancy has ended at or partly at the top face, so the values there include its own segregation."]}, "run_times": ["a crystal's r²SCAN+rVV10 relaxation in VASP, with steps from PET-MAD (12 atoms): 274 s on 16 vCPUs (AMD EPYC).", "a search of the faces with the learned potential PET-MAD, 2 runs (72 atoms): 107 to 313 s each on 16 vCPUs (Intel Xeon).", "a film's r²SCAN+rVV10 relaxation in VASP, with steps from PET-MAD, 14 runs (71 to 72 atoms): 894 to 2,344 s each on 16 vCPUs (AMD EPYC, Intel Xeon).", "a search of the dopants' sites with the learned potential PET-MAD, 12 runs (71 atoms): 253 to 503 s each on 32 vCPUs (AMD EPYC, Intel Xeon).", "a search of the dopants' sites with the learned potential PET-MAD, 5 runs (71 atoms): 83 to 141 s each on 8 vCPUs (AMD EPYC).", "a film's single points in VASP, in r²SCAN+rVV10, r²SCAN, PBEsol and the LDA, with Bader's charges by critic2, 4 runs (71 to 72 atoms): 1,437 to 2,197 s each on 16 vCPUs (AMD EPYC, Intel Xeon).", "a film's one-shot HSE06 single point in VASP, after one in r²SCAN+rVV10, 4 runs (71 to 72 atoms): 1,086 to 1,649 s each on 32 vCPUs (AMD EPYC, Intel Xeon).", "a crystal's single points in VASP, in r²SCAN+rVV10, r²SCAN, PBEsol and the LDA, with Bader's charges by critic2 (12 atoms): 253 s on 8 vCPUs (AMD EPYC).", "a crystal's one-shot HSE06 single point in VASP, after one in r²SCAN+rVV10, 2 runs (12 atoms): 197 to 276 s each on 8 vCPUs (AMD EPYC).", "a crystal's r²SCAN+rVV10 relaxation in VASP, with steps from PET-MAD (40 atoms): 1,282 s on 32 vCPUs (Intel Xeon).", "a crystal's single points in VASP, in r²SCAN+rVV10, r²SCAN, PBEsol and the LDA, with Bader's charges by critic2 (40 atoms): 1,402 s on 32 vCPUs (Intel Xeon).", "a crystal's one-shot HSE06 single point in VASP, after one in r²SCAN+rVV10 (40 atoms): 975 s on 16 vCPUs (AMD EPYC).", "a crystal's single points in VASP, in r²SCAN+rVV10, r²SCAN, PBEsol and the LDA, with Bader's charges by critic2 (12 atoms): 179 s on 16 vCPUs (AMD EPYC)."]}